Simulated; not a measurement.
{"formula": "Tl2ZnCl4", "space_group": "P2_1/m", "property": "band gap", "method": {"name": "HSE06, without phonons or spin–orbit coupling, but for the values that name the coupling", "program": "dft", "known_error": "In our tests on ten halides of Tl or Pb, HSE06 without spin–orbit coupling missed the measured gap by 0.3 eV on average, either way."}, "notes": ["HSE06's band edges were sought on its k-mesh, at points where the ground state's bands lie at or near their edges, and where its own levels pointed to a narrower gap. So a place that symmetry doesn't fix is usually taken from those bands, and is only rough.", "The change that spin–orbit coupling makes to the gap is from HSE06 made self-consistent with it.", "In our tests on five halides of Tl or Pb, HSE06's gap with the coupling was 0.4 to 1.0 eV narrower than the measured one.", "Coordinates of k are in the reciprocal axes of the conventional cell."], "values": {"band_gap_eV": 4.52, "gap_type": "indirect", "valence_top_at": "zone-boundary point k = (0.5, 0, 0)", "conduction_bottom_at": "near k = (0.5, 0.33, 0)", "least_direct_gap_eV": 4.6, "least_direct_gap_at": "near k = (0.5, 0.3, 0)", "band_gap_with_spin_orbit_eV": 4.24, "least_direct_gap_with_spin_orbit_eV": 4.32}, "structure": {"cell": {"a": 6.57, "b": 6.9, "c": 9.131, "beta": 110.53}, "sites": [["Tl", "2e", 0.1862, 0.25, 0.4103], ["Tl", "2e", 0.3125, 0.25, 0.972], ["Zn", "2e", 0.6948, 0.25, 0.7762], ["Cl", "2e", 0.864, 0.25, 0.0409], ["Cl", "2e", 0.9316, 0.25, 0.6498], ["Cl", "4f", 0.4695, 0.5075, 0.7084]], "relaxed_in": "r²SCAN+rVV10", "starting_structure": "a calculated one from the Open Quantum Materials Database"}, "ground_state": {"method": "r²SCAN+rVV10", "program": "dft", "energy_above_hull_meV_per_atom": 0, "band_gap_eV": 3.94, "band_gap_with_spin_orbit_eV": 3.64, "magnetic_order": "none"}, "notes_on_the_results": {"notes": ["At their nearest, the two edges' k-points lie 0.30 Å⁻¹ apart.", "The remaining notes are on the crystal's structure and ground state.", "The crystal's relaxation began in space group P2_1 with 14 atoms in the primitive cell, and ended within 0.03 Å of the higher symmetry of space group P2_1/m."]}, "run_times": {"this_property": ["HSE06 single point with band energies, 2 runs (14 atoms): 25 s (12 k-points, bands at 4 k-points) and 34 s (18 k-points, bands at 9 k-points) on 16 vCPUs (Intel Xeon).", "HSE06+SOC single point with band energies (14 atoms, 12 k-points, bands at 4 k-points): 4.7 min on 16 vCPUs (Intel Xeon).", "Together these used 91 vCPU-minutes."]}}